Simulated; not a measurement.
{"formula": "Pb2ZrTiO6", "space_group": "R3m", "property": "self-trapping of a carrier as a small polaron", "of": {"carrier": "hole"}, "method": {"name": "r²SCAN supercell at one k-point, searched from several distortions in PBEsol, with the carrier's self-interaction avoided by taking its energy from an orbital of the distorted, neutral cell and its forces from a run with a twentieth of it, and corrected for the cell's size", "program": "VASP 6.6.1, with our DFT code for the permittivities, and pydefect 0.10.1 for the correction", "known_error": "In 34 cases in oxides and halides, of which only three were free holes, it agreed with measurement on whether a carrier traps itself."}, "notes": ["A starting distortion around a single atom was calculated for O and Pb, and for no other element.", "Only a few of the crystal's bonds and sites were distorted, so a trap elsewhere isn't ruled out.", "The values leave out spin–orbit coupling.", "The remaining notes are on the crystal's structure and ground state.", "In a wide-gap oxide of Ti, V, Nb, Ta, Mo or W, the gap in r²SCAN is typically 0 to 15% below the measured edge of absorption, by our tests."], "caution": "Some of these results are doubtful; see the notes after them.", "values": {"trapping_energy_eV": 0.0}, "structure": {"cell": {"a": 5.735, "c": 14.245}, "sites": [["Pb", "3a", 0, 0, 0], ["Pb", "3a", 0, 0, 0.4975], ["Zr", "3a", 0, 0, 0.7296], ["Ti", "3a", 0, 0, 0.2297], ["O", "9b", 0.1667, 0.8333, 0.2936], ["O", "9b", 0.1768, 0.8232, 0.7987]], "relaxed_in": "r²SCAN", "starting_structure": "a calculated one from the Materials Project"}, "ground_state": {"method": "r²SCAN", "program": "our DFT code", "energy_above_hull_meV_per_atom": 31, "magnetic_order": "none"}, "notes_on_the_results": {"notes": ["The supercell has 60 atoms, and its images lie 10.0 Å apart. In that cell, at one mean-value k-point, away from Γ, VASP relaxed six starting distortions with PBEsol, and then with r²SCAN the four lowest that stayed localised and the likeliest that didn't. In r²SCAN, at that k-point, the undistorted cell's highest filled orbital is 68% on O and 27% on Pb, counting only what lies within spheres about the atoms.", "No self-trapped hole was found. Held on a single Pb (one with 3 O neighbours), it costs 0.02 eV more than a free hole at the valence-band top, and is on the verge of spreading out. So the trapping energy is given as 0, though that cost is within this method's error. A large polaron, wider than the cell, isn't ruled out.", "The remaining notes are on the crystal's structure and ground state.", "Another structure of this formula, one from the Materials Project in space group P4mm, lies 10 meV per atom below the crystal."]}, "run_times": {"this_property": ["Our DFT code, r²SCAN single point (10 atoms, 4×4×4 k-mesh): 6 s on 4 vCPUs (AMD EPYC).", "Our DFT code, r²SCAN DFPT Γ-point phonons, permittivity and Born charges with their ground state (10 atoms, 4×4×4 k-mesh, 4×4×4 k-mesh for the density and further k-points of its own for the field's response): 17 s on 16 vCPUs (AMD EPYC).", "Our DFT code, r²SCAN DFPT Γ-point phonons with their ground state (10 atoms, 320 k-points): 36 s on 16 vCPUs (AMD EPYC).", "pydefect, finite-size charge corrections, 9 runs: 2 to 8 s each on 4 vCPUs (AMD EPYC), summing to 40 s."]}}